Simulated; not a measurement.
{"formula": "MnV2O4", "space_group": "Fd-3m", "property": "relaxed structure and ground state", "method": {"name": "rVV10", "program": "VASP 6.6.1", "in_general": "The crystal is relaxed with density functional theory in VASP, a plane-wave PAW code, using rVV10, a nonlocal van der Waals functional, with spin. DFT starts from a learned potential's guess (PET-MAD or PET-OMat) where that lies near the starting structure, and from the starting structure too where the guess goes far. A few collinear magnetic orders are tried wherever a moment survives, and the relaxation keeps the starting symmetry unless such an order lowers it. All this is at 0 K, for perfectly ordered crystals, without zero-point energy, spin–orbit coupling or a Hubbard U. VASP gives the energies, forces and stresses, and our own optimiser moves the atoms and the cell, with the stress corrected for the finite cutoff.", "caveats": ["This functional's exchange is a GGA's, which makes a magnetic insulator's gap far too narrow, or closes it. In our test rev-vdW-DF2 gave NiCl₂ 1.0 eV, where HSE06 gave 4.2.", "The ground state's runs didn't search the filling of the open d or f shell, so a state of lower energy, perhaps with a gap, may have been missed."]}, "notes": ["This functional's exchange is a GGA's, which makes a magnetic insulator's gap far too narrow, or closes it. In our test rev-vdW-DF2 gave NiCl₂ 1.0 eV, where HSE06 gave 4.2."], "structure": {"origin_choice": 2, "cell": {"a": 8.512}, "sites": [["Mn", "8a", 0.125, 0.125, 0.125], ["V", "16d", 0.5, 0.5, 0.5], ["O", "32e", 0.2611, 0.2611, 0.2611]], "relaxed_in": "rVV10", "starting_structure": "a measured one from the Crystallography Open Database", "before_relaxation": {"space_group": "Fd-3m", "origin_choice": 2, "cell": {"a": 8.52}, "sites": [["Mn", "8a", 0.125, 0.125, 0.125], ["V", "16d", 0.5, 0.5, 0.5], ["O", "32e", 0.2633, 0.2633, 0.2633]]}}, "values": {"volume_Å3_per_atom": 11.01, "density_g_per_cm3": 4.76, "formation_energy_eV_per_atom": -2.208, "band_gap_eV": 0.0, "magnetic_order": "ferrimagnetic", "net_spin_moment_μB_per_formula_unit": 1.0, "largest_atomic_spin_moment_μB": 3.68}, "measured": ["Measured at an unlisted temperature: a = 8.520 Å (Comptes Rendus Hebdomadaires des Seances de l'Academie des Sciences 255, 2244, 1962; COD 9014940). The relaxed volume is 0.3% smaller. In the measured cell, the relaxed fractional coordinates put every atom within 0.04 Å of its measured place."], "notes_on_the_results": {"notes": ["Relaxed MnV₂O₄: space group Fd-3m, 14 atoms in the primitive cell, 11.01 Å³ per atom, 4.76 g/cm³", "Neighbours: Mn has 4 O at 2.01 Å [MnO₄ tetrahedron]. V has 6 O at 2.04 Å [VO₆ octahedron, angles 85 to 95°]. O has 1 Mn at 2.01 Å and 3 V at 2.04 Å. The shortest V–V distance is 3.01 Å, Mn–V 3.53 Å and Mn–Mn 3.69 Å.", "Formation energy: −2.208 eV per atom, from antiferromagnetic γ-Mn (space group I4/mmm, not its usual form), bcc V (space group Im-3m) and O₂ molecules.", "Magnetism: undecided, since the lowest states are too close to rank with confidence. One has opposed spins and no net moment, and the results here are for another, which is ferrimagnetic, with a net moment of 1.00 μB per formula unit (μ₀M = 0.151 T). Spins are parallel out to 3.01 Å, and opposed in all of the Mn–V pairs at 3.53 Å and in none of the Mn–Mn pairs at 3.69 Å. The moments within atomic spheres, whose radii are about 0.4 of each atom's shortest bond and so grow with it, are Mn 3.68, V −1.37 μB.", "This is the lowest state found from 12 collinear starts. On the structure relaxed from parallel spins, rougher runs with fewer k-points give the states these energies in meV per Mn or V atom, by the share of pairs that are opposed: this order (none of V–V at 3.03 Å, all of Mn–V at 3.55 Å and none of Mn–Mn at 3.71 Å), −107; half of V–V at 3.03 Å, 3/4 of Mn–V at 3.55 Å and none of Mn–Mn at 3.71 Å, −95; 2/3 of V–V at 3.03 Å, half of Mn–V at 3.55 Å and all of Mn–Mn at 3.71 Å, −86; parallel, 0. With each relaxed and with the full k-points, this state lies 112 meV per Mn or V atom below parallel spins. Started afresh on this state's own structure, with no atom moved, parallel spins lie 115 meV per Mn or V atom above it. The list leaves out further states, from −84 up.", "Band gap (rVV10): none, so it is a metal. The spin polarisation at the Fermi level, averaged over about 0.1 eV, is 97%, in favour of the minority spin."]}, "run_times": {"this_calculation": ["VASP, rVV10 single point, 21 runs (14 atoms, spin-polarised): from 45 s (3×3×3 k-mesh, light settings) to 5.0 min (7×7×7 k-mesh) on 16 vCPUs, summing to 45 min.", "VASP, rVV10 single point, 3 runs (28 atoms, spin-polarised, light settings): from 3.3 min to 5.2 min (both of those: 64 k-points) on 32 vCPUs, summing to 13 min.", "The learned potential PET-OMat, finite-difference Hessian to precondition DFT's relaxation, 4 runs (14 atoms): 8 to 10 s each on 4 vCPUs (Intel Xeon), summing to 34 s.", "VASP, rVV10 relaxation, 4 runs (14 atoms, 5×5×5 k-mesh, spin-polarised): from 2.6 min (3 steps) to 18 min (6 steps) on 16 vCPUs, summing to 35 min.", "VASP, rVV10 single point with band energies (14 atoms, 7×7×7 k-mesh, bands at 49 k-points, spin-polarised): 6.0 min on 16 vCPUs (Intel Xeon).", "Together these used 30 vCPU-hours."]}}